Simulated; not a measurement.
{"formula": "Fe5Co", "space_group": "P4/mmm", "property": "optical response and colour of a metal", "method": {"name": "r²SCAN", "program": "dft", "known_error": "In our tests on 21 metals, its reflectance near 633 nm missed the measured one by 4 percentage points in the median, but by 19 to 28 in copper, TiN and AuAl₂, and in an earlier test by 38 in VN."}, "notes": ["The spectrum is that of independent particles, without local fields or spin–orbit coupling. The free electrons' damping isn't calculated, but taken as 0.1 eV. The transitions between bands are smeared by 0.1 eV, and their lifetimes, which would smooth peaks and dips, are left out.", "A reflectance is a flat surface's at normal incidence, and the colour is that of its mirror reflection in daylight. They and ε are means over polarisations. The film is free-standing and has that mean ε, and the sunlight is AM1.5G. The sphere is far smaller than the wavelength, and a value for a range is a mean over photon energy. The dip is the lowest clear local minimum from 390 to 750 nm, and its place is only rough.", "These are the figures of the magnetic order that is given, and can change much with that order. The plasma energy and colour can be far off if the moments are false.", "The lowest plasmon is taken as the first energy at which ε₁ rises through zero with an ε₂ under 2, or under 5 if that zero is sharp. The strongest peak of energy loss can lie far higher.", "The remaining notes are on the crystal's structure and ground state.", "r²SCAN puts the magnetic metals Cr, Fe and Co too low in energy beside many of their compounds, so one that has been made can seem unstable, most of all where that element is among its competing phases.", "r²SCAN can give a metal moments that are too large, or that the real one lacks, and can choose the wrong order."], "values": {"unscreened_plasma_energy_of_free_electrons_eV": 6.37, "least_unscreened_plasma_energy_over_polarisations_eV": 6.08, "polarisation_of_plasmon_and_onset": "none, as they are those of the mean ε", "lowest_plasmon_eV": 7.01, "interband_onset_eV": null, "reflectance_percent": {"450 nm": 49, "550 nm": 52, "633 nm": 55, "650 nm": 55}, "permittivity_at_633_nm": {"ε1": -1.2, "ε2": 20}, "dip_in_reflectance": {"wavelength_nm": 440, "reflectance_percent": 49}, "interband_ε2": {"0.5 eV": 21, "0.75 eV": 18, "1 eV": 19, "1.25 eV": 20, "1.5 eV": 21, "2 eV": 19, "3 eV": 16, "5 eV": 5.7}, "plasmonic_quality_−ε1/ε2_at_633_nm": 0.06, "colour_CIELAB": {"L*": 78, "a*": 0, "b*": 3, "C*": 3}, "sunlight_absorbed_by_an_opaque_piece_percent": 39, "daylight_through_a_10_nm_film_percent": 24, "width_of_hyperbolic_range_eV": 0.0, "absorption_of_a_small_sphere_in_water_um2_per_um3": {"400 to 700 nm": 14, "700 to 1350 nm": 6.0}, "mean_interband_ε2_from_800_to_2500_nm": 19}, "structure": {"cell": {"a": 2.839, "c": 8.613}, "sites": [["Fe", "1a", 0, 0, 0], ["Fe", "2g", 0, 0, 0.3374], ["Fe", "2h", 0.5, 0.5, 0.1666], ["Co", "1d", 0.5, 0.5, 0.5]], "relaxed_in": "r²SCAN", "starting_structure": "a calculated one from the Alexandria database"}, "ground_state": {"method": "r²SCAN", "program": "dft", "energy_above_hull_meV_per_atom": 1, "magnetic_order": "ferromagnetic"}, "notes_on_the_results": {"notes": ["The free electrons' plasma energy is 6.37 eV (6.5 across c and 6.1 along c). The mean ε₁ first rises through zero at 2.66 eV, but with an ε₂ of 16 that is too damped to count as a plasmon. The lowest zero that is sharp, or has little loss, is the plasmon at 7.01 eV. By axis, the lowest plasmons are: 7.02 eV (a zero at 2.69 eV is too damped) across c and 6.99 eV (a zero at 2.13 eV is too damped) along c.", "Up to 8 eV, the mean ε₂ of the transitions between bands has a local peak of 5.9 at 7.7 eV. It is already over 1 at 0.3 eV, the lowest energy that is looked at, so no onset is given. A clear window, in which it stays under 1 just above the plasmon, is looked for only where the plasmon lies under 5 eV.", "The absorption of a small sphere of it in water has no strong, clear peak between 0.5 and 5 eV, but rises to 85 μm² per μm³ by 5 eV. The sphere's plasmon needs ε₁ near −3.5 and a small ε₂.", "From 2.13 eV to 2.69 eV, ε₁ is negative for one polarisation and positive for another, and that is the widest of several such stretches. But to count as hyperbolic it has to be larger in size than ε₂ in both, and no such range is 0.05 eV wide. Within that stretch it comes nearest at 2.44 eV, where ε is −0.83 + 18i across c and 0.92 + 18i along c."]}, "run_times": {"this_property": ["r²SCAN single point with independent-particle optics (6 atoms, 1,152 k-points, 112 bands, k·p interpolation between the k-points, spin-polarised): 2.4 min on 4 vCPUs (AMD EPYC)."]}}